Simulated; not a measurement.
{"subject": "a clean grain boundary", "material": "Ta (bcc)", "boundary": "Σ79 (11 1 6)[11-2] symmetric tilt boundary", "method": "Plane-wave PAW DFT in our DFT code, at 0 K, without vibrations or spin–orbit coupling. The cell is a periodic bicrystal of 94 atoms, with two equivalent boundaries about 13 Å apart. r²SCAN relaxed its atoms (to 0.01 eV/Å, from a shaken start in place of the program's test for saddles) and its third vector, with the other two held at r²SCAN's bulk lattice. The boundary's energy is the bicrystal's excess over the perfect crystal, on the same k-points in the plane. The work of separation is the energy to part one boundary into two faces in the same repeat, so it has no plastic work and no larger reconstruction. The faces are as the cut leaves them, and may keep part of the boundary. r²SCAN relaxed the faces on a coarser mesh, and their energy is on the bicrystal's. The values in PBEsol and RPBE are single points on r²SCAN's structures, scaled evenly to each method's own bulk volume. The bicrystal's mesh has 48 k-points, a Gaussian smearing of 0.15 eV is extrapolated to none, and the smooth cutoff's middle is 450 eV in r²SCAN, 450 eV in PBEsol and 450 eV in RPBE. The search for lower electronic states was on for these energies.", "search": "Potentials only proposed the structures. 1,054 trials, many with annealing, varied the grains' slide and the boundary's number of atoms, in repeats of up to 2 coincidence cells. Most ran on the learned potential NEP89, and the learned potential PET-MAD ranked the best. The first two searches, which were independent, ended on the same energy. r²SCAN relaxed 5 candidates, and this is the lowest that ended soundly, or the simplest within 0.003 J/m² plus 0.7% of it. The cut is the weakest that the potential found among 80 flat and wavy ones.", "lab_check": "This sort missed its lab check, of clean boundaries in metals. The median of three of our higher-energy boundaries stood for a polycrystal. The energies were measured hot, and ours are at 0 K. Works of separation are unchecked.", "our_tests": "These are of samples from all our crystals. Of 62 boundaries searched again, about three times as long and from other seeds, 4 fell by 3 to 5% in energy and no other by over 1%. In 30, grains 1.7 times as thick changed the energy by 1.3% on average (at most 6.5%), and the excess volume by 0.03 Å (10% of its mean). Relaxing 13 again, with no symmetry and the program's own tolerances and test for saddles, left 12 within 0.5%, while one grain of the other transformed. On six, VASP's r²SCAN was within 3% of our DFT code's in the work of separation, and in the energy within 4%, or 0.003 J/m² for a twin of 0.02.", "geometry": {"relation": "The upper grain is the lower one turned by 180° about the boundary's normal.", "disorientation_deg": 34.0, "lower_grain's_directions": {"x": "[11-2]", "y": "[-4 14 5]"}, "r²SCAN_lattice_constants_A": [3.305, 3.305, 3.305], "in_series": ["symmetric tilt about [11-2], at 111.5° (the tilt angle, which is 0° on (1-10))"]}, "boundary_energy_J_m2": {"r²SCAN": 1.592, "PBEsol": 1.616, "RPBE": 1.485}, "work_of_separation_J_m2": {"r²SCAN": 3.97, "PBEsol": 4.08, "RPBE": 3.36}, "agreement": "The methods agree on the sign of the boundary's energy, and span 8% of r²SCAN's value. The methods agree on the sign of the work of separation, and span 18% of r²SCAN's value.", "r²SCAN_plain_faces": {"about": "r²SCAN relaxed the perfect crystal's slab, 14 Å thick or more and in its smallest repeat, at the flat cut on this plane that the potential found weakest. Where the grains' planes differ, it's the mean of their two slabs. The work to those faces is the work of that cleaving less the boundary's energy.", "work_of_cleaving_the_perfect_crystal_J_m2": 5.56, "work_of_separation_to_those_faces_J_m2": 3.97}, "r²SCAN_form": {"about": "A bond joins atoms within 3.99 Å. An atom is disturbed if its nearest shells, of twelve or more atoms, lie, as a root mean square, over a tenth of the shortest bond from their places in either grain. A hole's radius is the distance from its middle to the nearest nucleus. Counts are for one boundary.", "excess_volume_A3_per_A2": 0.23, "repeat_in_coincidence_cells": 1, "repeat's_area_A2": 68.6, "the_boundary's_plane_is": "no mirror or glide plane", "disturbed_atoms_per_nm2": 33.5, "net_bonds_missing_per_nm2": 1.5, "bonds_cut_in_separation_per_nm2": 53.9, "shortest_distances_A": {"bicrystal": {"Ta–Ta": 2.54}, "bulk": {"Ta–Ta": 2.86}}, "roomiest_hole's_radius_A": {"bicrystal": 2.13, "bulk": 1.85}}, "r²SCAN_sites": {"about": "The 12 most disturbed of the boundary's unlike sites, and then the bulk's.", "columns": ["element", "height_over_the_boundary_A", "in_each_repeat", "bonds", "shortest_bond_A", "mean_bond_A", "voronoi_volume_A3", "bader_charge_e"], "rows": [["Ta", -0.18, 1, 13, 2.54, 3.08, 18.1, -0.26], ["Ta", 0.84, 1, 12, 2.55, 2.95, 17.2, -0.26], ["Ta", -0.34, 1, 16, 2.68, 3.26, 19.5, -0.03], ["Ta", -0.44, 1, 15, 2.83, 3.22, 20.3, 0.11], ["Ta", -1.17, 1, 13, 2.6, 3.02, 17.4, -0.25], ["Ta", 0.85, 1, 13, 2.67, 3.04, 18.2, -0.07], ["Ta", -1.45, 1, 13, 2.71, 3.02, 17.9, -0.1], ["Ta", -1.42, 1, 13, 2.68, 3.01, 17.7, -0.1], ["Ta", 0.88, 1, 14, 2.71, 3.12, 19.2, 0.08], ["Ta", 0.95, 1, 15, 2.81, 3.18, 19.7, 0.07], ["Ta", -1.81, 1, 16, 2.79, 3.27, 20.7, 0.11], ["Ta", 1.12, 1, 15, 2.85, 3.2, 20.3, 0.13], ["Ta", "bulk", null, 14, 2.86, 3.05, 18.0, 0.0]]}, "r²SCAN_other_forms": [{"repeat_in_coincidence_cells": 2, "boundary_energy_J_m2": 1.579, "excess_volume_A3_per_A2": 0.24}, {"repeat_in_coincidence_cells": 2, "boundary_energy_J_m2": 1.594, "excess_volume_A3_per_A2": 0.24}], "r²SCAN_structure": {"about": "The relaxed bicrystal, in Cartesian Å. One boundary lies at z = 12.59, and the other at about 0.", "cell": [[8.095, 0.0, 0.0], [1.349, 8.48, 0.0], [0.0, 0.0, 25.179]], "atoms": ["Ta 7.08 8.42 0.84", "Ta 6.90 2.75 0.85", "Ta 8.21 5.66 0.88", "Ta 0.42 0.25 0.95", "Ta 1.61 3.17 1.12", "Ta 2.84 5.90 1.65", "Ta 2.98 0.55 2.08", "Ta 4.27 3.47 2.18", "Ta 5.63 6.42 2.31", "Ta 5.69 1.19 3.06", "Ta 7.03 4.15 3.11", "Ta 8.40 7.14 3.25", "Ta 0.33 1.67 3.49", "Ta 1.62 4.65 3.74", "Ta 2.96 7.64 4.06", "Ta 2.96 2.19 4.36", "Ta 4.29 5.19 4.55", "Ta 5.64 8.14 4.87", "Ta 5.68 2.76 5.21", "Ta 7.03 5.71 5.38", "Ta 7.05 0.24 5.66", "Ta 8.40 3.27 5.95", "Ta 1.63 6.27 6.14", "Ta 1.63 0.80 6.42", "Ta 2.97 3.81 6.71", "Ta 4.32 6.79 6.94", "Ta 4.36 1.31 7.23", "Ta 5.71 4.32 7.50", "Ta 7.07 7.30 7.71", "Ta 7.06 1.89 8.07", "Ta 8.38 4.88 8.39", "Ta 1.63 7.90 8.56", "Ta 1.62 2.41 8.82", "Ta 2.97 5.38 9.02", "Ta 4.37 8.40 9.20", "Ta 4.43 2.94 9.59", "Ta 5.71 5.83 9.78", "Ta 5.74 0.35 9.98", "Ta 7.07 3.54 10.78", "Ta 8.43 6.53 10.91", "Ta 0.26 1.08 11.05", "Ta 1.71 4.12 11.14", "Ta 3.11 7.04 11.17", "Ta 2.97 1.60 11.42", "Ta 4.51 4.15 12.15", "Ta 5.79 6.88 12.25", "Ta 5.44 1.26 12.40", "Ta 2.36 0.06 13.43", "Ta 2.54 5.73 13.44", "Ta 1.23 2.82 13.47", "Ta 9.02 8.23 13.54", "Ta 7.83 5.31 13.71", "Ta 6.61 2.58 14.24", "Ta 6.47 7.93 14.67", "Ta 5.18 5.01 14.77", "Ta 3.82 2.06 14.89", "Ta 3.76 7.29 15.65", "Ta 2.42 4.33 15.70", "Ta 1.04 1.34 15.84", "Ta 9.11 6.81 16.08", "Ta 7.82 3.83 16.33", "Ta 6.48 0.84 16.65", "Ta 6.48 6.29 16.95", "Ta 5.15 3.29 17.14", "Ta 3.80 0.34 17.46", "Ta 3.77 5.72 17.80", "Ta 2.41 2.77 17.97", "Ta 2.39 8.24 18.25", "Ta 1.04 5.21 18.54", "Ta 7.81 2.21 18.73", "Ta 7.82 7.68 19.01", "Ta 6.47 4.67 19.30", "Ta 5.12 1.69 19.53", "Ta 5.09 7.16 19.82", "Ta 3.74 4.16 20.09", "Ta 2.38 1.18 20.30", "Ta 2.38 6.59 20.66", "Ta 1.06 3.60 20.98", "Ta 7.81 0.58 21.15", "Ta 7.83 6.07 21.41", "Ta 6.47 3.10 21.61", "Ta 5.08 0.08 21.79", "Ta 5.02 5.54 22.18", "Ta 3.73 2.65 22.37", "Ta 3.70 8.13 22.57", "Ta 2.38 4.94 23.37", "Ta 1.02 1.95 23.49", "Ta 9.19 7.40 23.64", "Ta 7.73 4.36 23.73", "Ta 6.33 1.44 23.76", "Ta 6.47 6.88 24.01", "Ta 4.93 4.33 24.74", "Ta 3.65 1.60 24.84", "Ta 4.00 7.22 24.99"]}, "run_times": ["search for the boundary's low forms, on the learned potential NEP89 (in LAMMPS) and the learned potential PET-MAD, 2 runs: 395 to 438 s each on 16 vCPUs (AMD EPYC).", "r²SCAN relaxation of the bulk, in our DFT code (1 atoms): 16 s on 16 vCPUs (AMD EPYC).", "r²SCAN relaxation of one form of the boundary, with single points of it and of the perfect crystal, in our DFT code, 3 runs (94 to 100 atoms): 547 to 1,619 s each on 16 vCPUs (AMD EPYC, AMD EPYC 9R45).", "r²SCAN relaxation of one form of the boundary, with single points of it and of the perfect crystal, in our DFT code, 2 runs (192 atoms): 2,037 to 2,183 s each on 32 vCPUs (AMD EPYC 9755).", "r²SCAN single points of the bicrystal and the perfect crystal, in our DFT code (94 atoms): 4,669 s on 16 vCPUs (Intel Xeon).", "search for the weakest cut, on the learned potential PET-MAD (94 atoms): 59 s on 16 vCPUs (Intel Xeon).", "r²SCAN relaxation and single point of the cleaved cell, in our DFT code (94 atoms): 3,296 s on 32 vCPUs (Intel Xeon).", "PBEsol relaxation of the bulk, in our DFT code (1 atoms): 15 s on 16 vCPUs (AMD EPYC).", "PBEsol single points of the bicrystal and the perfect crystal, in our DFT code (94 atoms): 58 s on one H100.", "PBEsol single point of the cleaved cell, in our DFT code (94 atoms): 33 s on one H100.", "RPBE relaxation of the bulk, in our DFT code (1 atoms): 19 s on 16 vCPUs (AMD EPYC).", "RPBE single points of the bicrystal and the perfect crystal, in our DFT code (94 atoms): 65 s on one H100.", "RPBE single point of the cleaved cell, in our DFT code (94 atoms): 50 s on one H100.", "r²SCAN single points of the bicrystal and the perfect crystal, in our DFT code, 2 runs (192 atoms): 166 to 188 s each on one H100.", "search for the perfect crystal's weakest flat cut, on the learned potential PET-MAD (54 atoms): 28 s on 8 vCPUs (AMD EPYC).", "r²SCAN relaxation and single point of the cleaved cell, in our DFT code (54 atoms): 56 s on one H100."]}